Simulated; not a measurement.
{"fragment": "MoF5", "formula": "MoF5", "covered_by": "C2H5*, 4 in the cell, or 3.6 a nm²", "face": "Mo(110)", "about": "Part of a network of reactions for the thermal atomic layer deposition of Mo on itself. The slab was cut from the crystal at rev-vdW-DF2's lattice (a = 3.149 Å), and is 6.7 Å thick, with its lowest 50% of atoms held. In rev-vdW-DF2's tests of this slab with Cl, CO and an adatom, a finer k-mesh than the energies' moved an energy of adsorption by up to 0.03 eV (1.5%), a wider cell (where the site was the same) by 0.02 eV (0.8%), and more held layers by 0.02 eV (0.9%), where the percentages are of those energies' mean size. ", "method": "Plane-wave PAW DFT in our DFT code. rev-vdW-DF2 made the structures and vibrations, from starts that learned potentials proposed, and r²SCAN+rVV10, optB88-vdW and RPBE are single points on those structures. optB88-vdW is close kin to rev-vdW-DF2, so their agreement shows little. RPBE has no dispersion, so it binds large fragments too weakly, to the slab and to each other. A star marks what is adsorbed. Energies are electronic, with no zero-point energy unless they say so. PET-MAD ran with D3 dispersion. The slab is Mo64, with its lowest 32 atoms held, in a cell of 1.12 nm² by 25 Å, with a dipole correction. Its k-mesh is 2×2 shifted for structures and 3×3 for energies, which are extrapolated from a Gaussian smearing of 0.2 eV. Each energy had a search for lower electronic states. rev-vdW-DF2's also tested for a magnet, and the other methods have spin only where it found one. In a bond or a structure the slab's atoms are marked (s) and the layer's (l), and z is from the slab's highest atom under the layer alone. Atoms count as bonded within 1.22 times the sum of their covalent radii plus 0.1 Å, and hollows of different stacking aren't told apart. Wavenumbers are with the slab held still, so by the reduced mass the stretch of a bond to one of its atoms is too low, by up to about half where that atom is much the lighter. The layer is held still too, so the stretch of a heavy atom's bond to one of its light atoms can be several times too low. The layer's copies are spectators, and whatever the equation names is added to them. Every structure has that same count, which stay whole on the slab but are arranged anew, and its energy is taken against the layer alone, as its own search arranged it, which needn't be the lowest way. What is added can squeeze the spectators into the rest of a small cell, which can cost more than on a wide face at this coverage. Only a metal atom that is added, bare or in a complex, may bond to spectators, and not if one of its ligands is their like. Any other bond to one counts as another species, and so as another step. Whether such a layer would form, or last at a process's temperature, isn't tested here.", "the_layer_alone_in_rev-vdW-DF2": {"copies_by_their_bonds": {"C to 1 Mo; C to 3 Mo; H to 1 Mo (×3)": 4}}, "known_errors": ["Against 9 binding energies of H, O and small molecules on Ru, Rh and Ir, derived from measurements, the mean absolute error was 0.33 eV (29% of the mean size) in rev-vdW-DF2, 0.49 (43%) in r²SCAN+rVV10, 0.33 (29%) in optB88-vdW and 0.29 (25%) in RPBE. In rev-vdW-DF2, all of them were too strong. RPBE's error is mostly that of NH₃ and two alkanes, which it binds too weakly or not at all. In rev-vdW-DF2, 7 differences between them of over 0.2 eV (0.61 on average) were 25% off, and 100% had the right sign. So rev-vdW-DF2 missed our pass mark (0.2 eV and 25%, with differences under 50% off and 85% right in sign). Trends between faces are barely tested. No measured case had a halogen, a precursor or a large ligand, or was on Mo or a compound.", "In all 26 whole reactions that were checked against tabulated enthalpies (of metal halides, carbonyls and RuO₄), all four methods put the way from the gaseous precursor to the film too far uphill, by a mean 1.6 to 1.9 eV a molecule (47% to 57% of the mean size). Their spread doesn't show this error, and how it's shared among the steps is unknown.", "That check is of clean faces. Among spectators only two values were checked, water's binding among O on Ru and CO's barrier to burning among O on Rh (with 0.44 of a layer, against the measured 0.5), and the mean absolute error was 0.18 eV (20% of the mean size) in rev-vdW-DF2, 0.33 (37%) in r²SCAN+rVV10, 0.18 (21%) in optB88-vdW and 0.27 (30%) in RPBE. These are too few for a pass.", "A lower arrangement may exist. A fragment that is no step's reactant has seldom had such a start.", "Of 161 random states and tops on covered faces, a search twice as long from another seed found one lower by over 0.1 eV for 29 (18%), by 1.12 eV at most, and only a higher one for 25. It found one for 1 of the 2 that had none.", "In 14 random cases with no spin in the narrower cells, VASP's r²SCAN+rVV10 gave the saddles' heights over their two ends within 0.008 eV of this program's on average (1.0% of their mean size), and 0.04 eV at worst."], "search": "The learned potential PET-MAD relaxed 56 starts, and then 32 changes to the lowest. The starts brought the free molecule down onto the layer or into a hole in it, or took its poses from the clean face, so a lower form may lie behind a barrier. Some were set aside, as it broke up (8 starts). Another learned potential relaxed the lowest again. DFT relaxed 3 of the proposed structures.", "reaction": "MoF5(g) → MoF5*", "its_energy_eV": {"covered": {"rev-vdW-DF2": -4.26, "r²SCAN+rVV10": -4.92, "optB88-vdW": -4.43, "RPBE": -2.34, "range": "2.58 eV, 65% of their mean size (0.66 eV without RPBE)", "signs": "agree"}}, "entrance": "PET-MAD pressed the molecule through the layer onto the slab and lifted it off in several ways, and DFT relaxed only the highest point of the lowest one or two, with the height of its centre held and springs that keep its bonds from stretching far, which can raise it. A point whose layer then moved by over 0.8 Å is passed over, so the easiest way in may be lower. It lay 4.6 Å from the slab, and at -0.74 eV against the free molecule in rev-vdW-DF2. So no clear barrier over the gas was seen, but the potential may hide one further in.", "in_rev-vdW-DF2": {"bonded": "Mo to 4 Mo; F to 1 Mo (×4)", "bonds_to_the_slab_Å": {"Mo1–Mo(s)": [2.61, 2.66, 2.95, 2.97], "F2–Mo(s)": [2.16], "F3–Mo(s)": [2.18], "F5–Mo(s)": [2.19], "F6–Mo(s)": [2.16]}, "own_bonds_Å": {"Mo1–F2": 2.05, "Mo1–F3": 2.03, "Mo1–F4": 1.95, "Mo1–F5": 2.05, "Mo1–F6": 2.07}, "bader_charge_e": -1.77, "bader_charges_e": {"Mo1": 1.67, "F2": -0.69, "F3": -0.69, "F4": -0.65, "F5": -0.7, "F6": -0.7}, "work_function_eV": {"the_layer_alone": 3.19, "with_it": 4.33}, "moment_of_the_cell_μB": 0.7, "wavenumbers_cm-1": "77 87 116 144 163 166 171 186 205 280 295 302 315 423 442 449 488 553", "to_the_nearest_spectators_Å": ["F5–H(l) 2.20", "F2–H(l) 2.27", "F6–H(l) 2.35"], "structure_Å": "Mo1 0.00 0.00 2.00; F2 1.59 -1.29 2.14; F3 -1.30 -1.55 2.12; F4 0.02 0.06 3.94; F5 1.43 1.46 2.08; F6 -1.66 1.22 2.16; Mo(s) -1.02 -1.37 -0.03; Mo(s) -1.78 1.23 0.00; Mo(s) 1.72 -1.34 -0.01; Mo(s) 0.94 1.32 -0.05; H(l) 0.67 3.52 1.89; H(l) 3.80 -0.86 1.88; H(l) -3.95 0.77 1.93"}, "notes": ["So that value says nothing of the layer's effect, and isn't given."], "doubts": ["Some of these results are doubtful; see the notes after them."], "notes_on_the_results": {"doubts": ["On PET-MAD 8 of 56 starts of MoF5* broke up, so it may split where it reaches the slab, as most of those starts put it in a ready hole in the layer. Its state is only the lowest that stayed whole."]}, "run_times": ["a search for a fragment's layers with the learned potential PET-MAD (141 atoms): 2,968 s on 16 vCPUs (AMD EPYC).", "anneals by molecular dynamics, and relaxations with a learned potential, and not DFT (92 atoms): 131 s on one shared H100.", "relaxations with a learned potential, and not DFT, 2 runs (92 to 98 atoms): 1 to 2 s each on one shared H100.", "rev-vdW-DF2 relaxation of a slab in our DFT code, 7 runs (92 to 98 atoms): 65 to 366 s each on 16 vCPUs (AMD EPYC, Intel Xeon).", "rev-vdW-DF2 single point on a slab in our DFT code, with a search for lower electronic states, 6 runs (92 to 98 atoms): 41 to 391 s each on 16 vCPUs (AMD EPYC, Intel Xeon).", "a search for a fragment's poses with the learned potential PET-MAD (70 atoms): 391 s on 16 vCPUs (AMD EPYC).", "a search for a fragment's poses among spectators with the learned potential PET-MAD (98 atoms): 986 s on 16 vCPUs (AMD EPYC).", "r²SCAN+rVV10 single point on a slab in our DFT code, with a search for lower electronic states, 4 runs (92 to 98 atoms): 171 to 746 s each on 16 vCPUs (AMD EPYC, Intel Xeon).", "optB88-vdW single point on a slab in our DFT code, with a search for lower electronic states, 4 runs (92 to 98 atoms): 62 to 701 s each on 16 vCPUs (AMD EPYC, Intel Xeon).", "RPBE single point on a slab in our DFT code, with a search for lower electronic states, 4 runs (92 to 98 atoms): 38 to 276 s each on 16 vCPUs (AMD EPYC).", "rev-vdW-DF2 force constants of an adsorbate by finite differences in our DFT code (98 atoms): 1,028 s on 16 vCPUs (AMD EPYC).", "rev-vdW-DF2 relaxation with a molecule's height held in our DFT code, with the learned potential PET-MAD choosing the steps, 2 runs (98 atoms): 629 to 640 s each on 16 vCPUs (Intel Xeon)."]}